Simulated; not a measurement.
{"formula": "Rb8Ga5H15", "space_group": "Fd-3", "property": "spin–orbit splittings at the band edges", "method": {"name": "r²SCAN with spin–orbit coupling", "program": "dft", "known_error": "In our tests on 11 semiconductors with no atom heavier than tellurium, r²SCAN's split-off energies were typically 5% under the measured ones (in Carrier and Wei, arXiv:cond-mat/0403409), while its gaps are usually too narrow, and its spin splittings have had only one test against measurement (Sakano et al., arXiv:1205.3005)."}, "notes": ["The bands, and so the gap, were made self-consistent with spin–orbit coupling, with no atom moved.", "The crystal has an inversion, which with time reversal keeps every level twofold, so no band's spins are split.", "Coordinates of k are in the reciprocal axes of the conventional cell.", "The remaining notes are on the crystal's structure and ground state.", "The gap in r²SCAN is typically 20 to 30% too narrow, by our tests."], "values": {"r²SCAN_gap_without_the_coupling_eV": 3.24, "r²SCAN_gap_with_the_coupling_eV": 3.23, "valence_top_at": "near k = (0.67, 0, 0)", "conduction_bottom_at": "near k = (0.83, 0, 0)", "valence_spin_splitting_meV": 0, "valence_spin_splitting_coefficient_α_eV_Å": 0, "conduction_spin_splitting_meV": 0, "conduction_spin_splitting_coefficient_α_eV_Å": 0}, "structure": {"origin_choice": 2, "cell": {"a": 16.66}, "sites": [["Rb", "16c", 0, 0, 0], ["Rb", "48f", 0.4514, 0.125, 0.125], ["Ga", "8a", 0.125, 0.125, 0.125], ["Ga", "32e", 0.2101, 0.2101, 0.2101], ["H", "8b", 0.625, 0.625, 0.625], ["H", "16d", 0.5, 0.5, 0.5], ["H", "96g", 0.0286, 0.0688, 0.3031]], "relaxed_in": "r²SCAN", "starting_structure": "a measured one, of the deuterated compound, from the Crystallography Open Database"}, "ground_state": {"method": "r²SCAN", "program": "dft", "energy_above_hull_meV_per_atom": 9, "magnetic_order": "none"}, "notes_on_the_results": {"notes": ["Without the coupling, neither edge is a threefold level that lies clear of the other bands, so no split-off energy is given."]}, "run_times": {"this_property": ["r²SCAN+SOC single point with band energies (56 atoms, 2×2×2 k-mesh, with a search for the band edges over many further k-points): 31 s on 16 vCPUs (AMD EPYC)."]}}